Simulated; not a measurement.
{"formula": "Ba2Ca2Sb2O", "space_group": "I4/mmm", "property": "electric field gradients and quadrupole couplings", "method": {"name": "r²SCAN+rVV10", "program": "dft", "known_error": "In our tests on 74 crystals, 83 quadrupole couplings of various elements lay typically 10% from the measured ones, and within 25% four times in five, though small ones can be far off."}, "notes": ["The gradients are for atoms at rest. Vzz is the tensor's principal value of largest size. A coupling is the size of eQVzz/h, for the isotope's tabulated quadrupole moment Q (Stone, IAEA, INDC(NDS)-0833, 2021).", "Spin–orbit coupling is left out, which can move the gradients at and beside Sb. In our tests it moved some heavy elements' by next to nothing, and Bi's in Bi₂Se₃ by over half.", "The remaining notes are on the crystal's structure and ground state.", "Without spin–orbit coupling, a narrow gap in r²SCAN+rVV10 of a compound of Sb, Te, Hg or Tl can be too wide as well as too narrow.", "With spin–orbit coupling a gap in r²SCAN+rVV10 is usually too narrow, so it needn't be nearer the real one than the gap without."], "structure": {"cell": {"a": 4.881, "c": 17.634}, "sites": [["Ba", "4e", 0, 0, 0.1651], ["Ca", "4c", 0, 0.5, 0], ["Sb", "4e", 0, 0, 0.3732], ["O", "2a", 0, 0, 0]], "relaxed_in": "r²SCAN+rVV10", "starting_structure": "a calculated one, made by putting other elements into a structure from the Materials Project or the Crystallography Open Database and relaxing it with the learned potential PET-OMat"}, "values": {"sites": {"Ba": {"Vzz_1e21_V_per_m2": 0.92, "asymmetry": 0.0, "isotope": "137Ba", "quadrupole_coupling_size_MHz": 5.25, "highest_NQR_line_MHz": 2.62}, "Ca": {"Vzz_1e21_V_per_m2": -3.49, "asymmetry": 0.0, "isotope": "43Ca", "quadrupole_coupling_size_MHz": 3.44, "highest_NQR_line_MHz": 0.737}, "Sb": {"Vzz_1e21_V_per_m2": 2.62, "asymmetry": 0.0, "Vzz_axis": "along c (towards a neighbouring Ba)", "isotope": "121Sb", "quadrupole_coupling_size_MHz": 34.4, "highest_NQR_line_MHz": 10.3}, "O": {"Vzz_1e21_V_per_m2": 0.55, "asymmetry": 0.0, "isotope": "17O", "quadrupole_coupling_size_MHz": 0.34, "highest_NQR_line_MHz": 0.102}}}, "ground_state": {"method": "r²SCAN+rVV10", "program": "dft", "energy_above_hull_meV_per_atom": 0, "magnetic_order": "none"}, "notes_on_the_results": {"notes": ["By Löwdin's projections, Sb's p orbital along the axis of Vzz holds 1.39 electrons, and the two across it 1.36 each on average. These counts move charge from anions to cations, so they compare only between sites with like neighbours, and to about 0.03 electron. In our tests an imbalance of under 0.2 electron followed the gradient poorly."]}, "run_times": {"this_property": ["r²SCAN+rVV10 single point with electric field gradients (7 atoms, 243 k-points): 15 s on 4 vCPUs (AMD EPYC).", "r²SCAN+rVV10 single point (7 atoms, 243 k-points): 13 s on 4 vCPUs (AMD EPYC).", "Together these used 1.9 vCPU-minutes."]}}